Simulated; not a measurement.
{"formula": "Er2Ni3Si5", "space_group": "Ibam", "property": "relaxed structure and formation energy", "method": {"name": "r²SCAN", "program": "our DFT code", "known_error": "On compounds of trivalent lanthanides with 4f in the core in our tests, it missed measured volumes by 1.5% and five formation enthalpies by 0.1 eV per atom on average. Its competing phases and elements may have used one too. Put on one zero, their energies agreed within 0.13 meV per atom in nine of ten, but about one magnetic run in fifty ended in another state."}, "notes": ["A learned potential took the relaxation's first steps, and DFT finished it. No distortion of lower symmetry was looked for, except any that an order of spins or orbitals brings, so the crystal may be unstable against one.", "The hull is built from a list of measured and predicted phases of these elements, in the same method. Most of those were relaxed by a learned potential and then loosely by DFT, which in a few left the potential's cell as it was.", "The states at the Fermi level are averaged over about 0.1 eV.", "A label such as Ni1 counts that element's sites, in the structure's order.", "The formation energy is relative to hcp Er (taken without spin, though weak 5d moments would lower it by about 20 meV per atom), ferromagnetic fcc Ni and diamond Si.", "Our list of phases has no other structure of this formula, so none was compared.", "Er is calculated as trivalent, with its 4f electrons held in the core, so their moment and levels are left out. Its PAW file is pslibrary's, regenerated with an added f projector that was set by agreement with VASP.", "Holding 4f in the core leaves false steps in formation energy from one lanthanide to the next. The energy above the hull mostly cancels these steps. A frozen 4f shell overstates the lanthanides' contraction. In our r²SCAN tests against measured cells, insulators' volumes were typically 2% too large with Pr or Nd and 1 to 2% too small with Dy to Tm, against 0.5% too large with Y, La or Lu."], "values": {"formation_energy_eV_per_atom": -0.812, "energy_above_hull_meV_per_atom": 0, "band_gap_eV": 0.0, "states_at_fermi_level_per_eV_per_atom": 0.24, "unenhanced_sommerfeld_coefficient_mJ_per_K2_per_mol_of_atoms": 0.57, "density_g_per_cm3": 7.41, "volume_Å3_per_atom": 14.6, "magnetic_order_without_4f_moments": "none", "dimensions_of_bonding": 3, "is_polar": false, "nearest_neighbours_Å": {"Ni–Si": 2.25, "Er–Si": 2.83}, "neighbours": {"Er": "10 Si at 2.83 to 3.09 Å and 6 Ni at 2.94 to 3.21 Å", "Ni1": "6 Si (4 at 2.33 and 2 at 2.58 Å), 2 Ni at 2.80 Å and 4 Er at 3.21 Å", "Ni2": "5 Si (1 at 2.25, 2 at 2.28 and 2 at 2.30 Å) and 4 Er (1 at 2.94, 2 at 3.03 and 1 at 3.13 Å)", "Si1": "4 Ni at 2.30 Å, 4 Si (2 at 2.80 and 2 at 2.91 Å) and 4 Er at 3.01 Å", "Si2": "3 Ni (2 at 2.28 and 1 at 2.58 Å), 2 Si at 2.45 Å and 4 Er (2 at 3.03 and 2 at 3.09 Å) [3 more Si at 2.80 to 2.91 Å]", "Si3": "3 Ni (1 at 2.25 and 2 at 2.33 Å), 2 Si at 2.45 Å and 4 Er (1 at 2.83, 1 at 2.98 and 2 at 3.00 Å)"}, "shortest_distances_of_other_pairs_Å": {"Er–Er": 3.83}, "lowest_mixture_of_other_formulas": [{"formula": "ErNiSi3", "space_group": "Cmmm", "share_of_atoms": 0.5, "formation_energy_eV_per_atom": -0.714, "structure_is_from": "the Materials Project"}, {"formula": "ErNi2Si2", "space_group": "I4/mmm", "share_of_atoms": 0.5, "formation_energy_eV_per_atom": -0.882, "structure_is_from": "the Materials Project"}], "energy_above_that_mixture_meV_per_atom": -14}, "structure": {"cell": {"a": 9.515, "b": 10.967, "c": 5.595}, "sites": [["Er", "8j", 0.2363, 0.3687, 0], ["Ni", "4a", 0, 0, 0.25], ["Ni", "8j", 0.114, 0.6339, 0], ["Si", "4b", 0.5, 0, 0.25], ["Si", "8g", 0, 0.2349, 0.25], ["Si", "8j", 0.1518, 0.1075, 0]], "relaxed_in": "r²SCAN", "before_relaxation": {"source": "a calculated one from the Materials Project", "space_group": "Ibam", "cell": {"a": 9.623, "b": 11.045, "c": 5.613}, "sites": [["Er", "8j", 0.2371, 0.3695, 0], ["Ni", "4a", 0, 0, 0.25], ["Ni", "8j", 0.1157, 0.6335, 0], ["Si", "4b", 0.5, 0, 0.25], ["Si", "8g", 0, 0.2364, 0.25], ["Si", "8j", 0.1508, 0.1086, 0]]}}, "notes_on_the_results": {"notes": ["The relaxed crystal is itself among the listed phases, one from the Materials Project, and the Materials Project or the COD lists a sample in its space group.", "No lower state came from starting with parallel spins.", "Its electrons could fill whole bands, but these overlap the next by at least 0.85 eV."]}, "run_times": {"relaxation_and_ground_state": ["The learned potential PET-OMat, first guess at the structure, which DFT may not use (20 atoms): 8 s on 4 vCPUs (AMD EPYC).", "Our DFT code, r²SCAN single point, 5 runs (20 atoms): from 28 s (32 k-points, spin-polarised) to 72 s (144 k-points, light settings) on 4 vCPUs, summing to 4.2 min.", "Our DFT code, r²SCAN relaxation, 2 runs (20 atoms): 27 s (144 k-points, 5 steps) and 2.3 min (360 k-points, 4 steps) on 4 vCPUs (AMD EPYC).", "Our DFT code, r²SCAN single point with band energies, 3 runs (20 atoms, 144 k-points): from 17 s (bands at 25 k-points) to 65 s (bands at 139 k-points) on 4 vCPUs (Intel Xeon 6975P-C), summing to 1.7 min.", "Our DFT code, r²SCAN single point with band energies (20 atoms, 144 k-points, bands at 427 k-points): 30 s on 16 vCPUs (AMD EPYC).", "Together these used 43 vCPU-minutes."]}}